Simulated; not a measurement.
{"series": "Metals through monolayer GaS with one S vacancy in the upper face", "what_changes": "the metal", "about": "These values are gathered from the members' own records, and the series may have further members that aren't given here. A pair of members is compared in the methods that have both. The methods disagree on it if two put it in opposite orders, each by more than any stated margin, and it's otherwise too close to tell if one is within that margin. Signs are counted likewise. A percentage is null where the mean size is within the margin. Agreement between methods doesn't show that they're right.", "quantities": [{"quantity": "the barrier for one neutral atom to pass through, from where it lands on the upper face (0 where it falls into the opening; a low one can hide a deep trap, as it leaves out the energy to get away), in eV", "methods_and_checks": ["Plane-wave PAW DFT in our DFT code, on a neutral, free-standing sheet. r²SCAN+rVV10 (in TaS₂ and NbS₂, rev-vdW-DF2) relaxed the minima and paths, which the learned potential PET-MAD-S 1.6 proposed, and the other functionals are single points at its structures. The barriers are unchecked, as we found no measured one for a metal's passage through a known opening. Against related measurements, mostly on supported sheets or bulk crystals, r²SCAN+rVV10 missed two of our marks. Taking a top under the free atom's energy plus 0.3 eV as passable, it gave 4 of 5 reported outcomes (3 of them inferred with DFT's help), but not the only one that was blocked, Au at bilayer silica. For K on graphene it gave a binding 46% (0.46 eV) stronger, and a height just over 7% lower, than those on graphite, against marks of 25% and 7%. It met our marks on 6 bond lengths in graphene's holes (1.2% off on average; 4 are EXAFS fits of N-doped carbon powders) and on adatoms' sites and magnetism (5 of 6 right, but not Co's site). The search can miss a lower path or minimum. A second one, with other random starts and twice the effort, moved 5 of 58 random cases' barriers by over 0.1 eV: one down by 0.4 eV (53%), and four up by 8 to 14%. Another learned potential led DFT to a barrier over 0.1 eV lower in 2 of 27 (by 4 to 5%), and to such a deeper minimum in 1 of 28 (by 7% of its binding). Cells about twice as large moved 10 barriers by 0.05 eV on average (1.5% of their mean, but 45% of the smallest), and their binding energies by up to 7%, though the cases that depend most on the k-mesh weren't among them. In 4 cases VASP, on the same structures, differed by up to 0.02 eV in the barrier (at most 8%) and up to 0.13 eV in the binding energy (29% of that one)."], "members": [{"member": "Li", "r²SCAN+rVV10": 1.52, "HSE06+rVV10": 1.5, "rev-vdW-DF2": 1.38, "RPBE": 1.38}, {"member": "Na", "r²SCAN+rVV10": 3.14, "HSE06+rVV10": 3.1, "rev-vdW-DF2": 2.95, "RPBE": 3.02}, {"member": "Mg", "note": "A trap lies on the path, out of which the atom has to climb about 1.7 eV in r²SCAN+rVV10, more than the barrier from above. On the way from below the atom meets a trap, out of which it has to climb about 1.9 eV in r²SCAN+rVV10, more than the barrier from that side.", "r²SCAN+rVV10": 1.15, "HSE06+rVV10": 1.13, "rev-vdW-DF2": 1.28, "RPBE": 1.45}, {"member": "Al", "note": "A trap lies on the path, out of which the atom has to climb about 3.0 eV in r²SCAN+rVV10, more than the barrier from above. On the way from below the atom meets a trap, out of which it has to climb about 2.6 eV in r²SCAN+rVV10, more than the barrier from that side.", "r²SCAN+rVV10": 1.68, "HSE06+rVV10": 1.83, "rev-vdW-DF2": 1.62, "RPBE": 1.54}, {"member": "K", "note": "The finer k-mesh moved r²SCAN+rVV10's barrier from 3.49 to 3.82 eV, so it probably depends on the cell's size too.", "r²SCAN+rVV10": 3.82, "HSE06+rVV10": 3.64, "rev-vdW-DF2": 3.21, "RPBE": 3.26}, {"member": "Ca", "r²SCAN+rVV10": 1.96, "HSE06+rVV10": 1.97, "rev-vdW-DF2": 1.92, "RPBE": 2.15}, {"member": "Sc", "note": "A trap lies on the path, out of which the atom has to climb about 2.3 eV in r²SCAN+rVV10, more than the barrier from above. On the way from below the atom meets a trap, out of which it has to climb about 2.6 eV in r²SCAN+rVV10, more than the barrier from that side. In r²SCAN+rVV10 the opening holds the atom 2.6 eV more tightly than the perfect sheet does, so getting away costs more than passing.", "r²SCAN+rVV10": 1.6, "HSE06+rVV10": 1.54, "rev-vdW-DF2": 1.32, "RPBE": 1.5}, {"member": "Ti", "note": "A trap lies on the path, out of which the atom has to climb about 2.6 eV in r²SCAN+rVV10, more than the barrier from above. On the way from below the atom meets a trap, out of which it has to climb about 2.4 eV in r²SCAN+rVV10, more than the barrier from that side. In r²SCAN+rVV10 the opening holds the atom 2.9 eV more tightly than the perfect sheet does, so getting away costs more than passing.", "r²SCAN+rVV10": 1.49, "HSE06+rVV10": 1.31, "rev-vdW-DF2": 1.36, "RPBE": 1.38}, {"member": "V", "note": "A trap lies on the path, out of which the atom has to climb about 1.9 eV in r²SCAN+rVV10, more than the barrier from above. On the way from below the atom meets a trap, out of which it has to climb about 2.5 eV in r²SCAN+rVV10, more than the barrier from that side.", "r²SCAN+rVV10": 1.77, "HSE06+rVV10": 1.87, "rev-vdW-DF2": 1.4, "RPBE": 1.56}, {"member": "Cr", "note": "A trap lies on the path, out of which the atom has to climb about 3.0 eV in r²SCAN+rVV10, more than the barrier from above. On the way from below the atom meets a trap, out of which it has to climb about 1.8 eV in r²SCAN+rVV10, more than the barrier from that side.", "r²SCAN+rVV10": 2.54, "HSE06+rVV10": 2.66, "rev-vdW-DF2": 1.96, "RPBE": 2.01}, {"member": "Mn", "note": "A trap lies on the path, out of which the atom has to climb about 2.5 eV in r²SCAN+rVV10, more than the barrier from above. On the way from below the atom meets a trap, out of which it has to climb about 1.8 eV in r²SCAN+rVV10, more than the barrier from that side. In r²SCAN+rVV10 the opening holds the atom 2.6 eV more tightly than the perfect sheet does, so getting away costs more than passing.", "r²SCAN+rVV10": 1.95, "HSE06+rVV10": 1.9, "rev-vdW-DF2": 1.71, "RPBE": 1.79}, {"member": "Fe", "note": "A trap lies on the path, out of which the atom has to climb about 3.0 eV in r²SCAN+rVV10, more than the barrier from above. On the way from below the atom meets a trap, out of which it has to climb about 2.2 eV in r²SCAN+rVV10, more than the barrier from that side.", "r²SCAN+rVV10": 1.65, "HSE06+rVV10": 1.69, "rev-vdW-DF2": 1.31, "RPBE": 1.44}, {"member": "Co", "note": "A trap lies on the path, out of which the atom has to climb about 3.1 eV in r²SCAN+rVV10, more than the barrier from above. On the way from below the atom meets a trap, out of which it has to climb about 2.3 eV in r²SCAN+rVV10, more than the barrier from that side.", "r²SCAN+rVV10": 1.44, "HSE06+rVV10": 1.45, "rev-vdW-DF2": 1.2, "RPBE": 1.28}, {"member": "Ni", "note": "A trap lies on the path, out of which the atom has to climb about 2.9 eV in r²SCAN+rVV10, more than the barrier from above. On the way from below the atom meets a trap, out of which it has to climb about 2.2 eV in r²SCAN+rVV10, more than the barrier from that side.", "r²SCAN+rVV10": 1.72, "HSE06+rVV10": 1.66, "rev-vdW-DF2": 1.57, "RPBE": 1.63}, {"member": "Cu", "note": "A trap lies on the path, out of which the atom has to climb about 1.8 eV in r²SCAN+rVV10, more than the barrier from above. On the way from below the atom meets a trap, out of which it has to climb about 0.8 eV in r²SCAN+rVV10, more than the barrier from that side. In r²SCAN+rVV10 the opening holds the atom 2.0 eV more tightly than the perfect sheet does, so getting away costs more than passing.", "r²SCAN+rVV10": 1.54, "HSE06+rVV10": 1.5, "rev-vdW-DF2": 1.46, "RPBE": 1.48}, {"member": "Zn", "note": "A trap lies on the path, out of which the atom has to climb about 2.0 eV in r²SCAN+rVV10, more than the barrier from above. The finer k-mesh moved r²SCAN+rVV10's binding energy from 0.27 to 0.47 eV, so it probably depends on the cell's size too.", "r²SCAN+rVV10": 1.42, "HSE06+rVV10": 1.56, "rev-vdW-DF2": 1.42, "RPBE": 1.61}, {"member": "Ga", "note": "The finer k-mesh moved r²SCAN+rVV10's binding energy from 1.82 to 2.13 eV, so it probably depends on the cell's size too.", "HSE06+rVV10": 2.53, "rev-vdW-DF2": 2.4, "RPBE": 2.45}, {"member": "Sr", "r²SCAN+rVV10": 2.35, "HSE06+rVV10": 2.25, "rev-vdW-DF2": 1.81, "RPBE": 2.04}, {"member": "Y", "note": "A trap lies on the path, out of which the atom has to climb about 2.1 eV in r²SCAN+rVV10, more than the barrier from above. On the way from below the atom meets a trap, out of which it has to climb about 1.5 eV in r²SCAN+rVV10, more than the barrier from that side. The highest hop stays outside the sheet, on one face, so the crossing itself is easier than the barrier. In r²SCAN+rVV10 the opening holds the atom 2.5 eV more tightly than the perfect sheet does, so getting away costs more than passing. The finer k-mesh moved r²SCAN+rVV10's binding energy from 3.95 to 4.20 eV, so it probably depends on the cell's size too.", "r²SCAN+rVV10": 1.35, "HSE06+rVV10": 1.34, "rev-vdW-DF2": 1.13, "RPBE": 1.16}, {"member": "Zr", "note": "A trap lies on the path, out of which the atom has to climb about 2.3 eV in r²SCAN+rVV10, more than the barrier from above. On the way from below the atom meets a trap, out of which it has to climb about 2.3 eV in r²SCAN+rVV10, more than the barrier from that side. The finer k-mesh moved r²SCAN+rVV10's barrier from 1.12 to 1.37 eV, so it probably depends on the cell's size too.", "r²SCAN+rVV10": 1.37, "HSE06+rVV10": 1.41, "rev-vdW-DF2": 0.97, "RPBE": 0.94}, {"member": "Nb", "note": "A trap lies on the path, out of which the atom has to climb about 2.9 eV in r²SCAN+rVV10, more than the barrier from above. On the way from below the atom meets a trap, out of which it has to climb about 2.7 eV in r²SCAN+rVV10, more than the barrier from that side. In r²SCAN+rVV10 the opening holds the atom 4.0 eV more tightly than the perfect sheet does, so getting away costs more than passing. At the landing from below the guest has pulled one of the sheet's atoms from its place, so the opening has changed.", "r²SCAN+rVV10": 1.99, "HSE06+rVV10": 1.93, "rev-vdW-DF2": 1.45, "RPBE": 1.67}, {"member": "Mo", "note": "A trap lies on the path, out of which the atom has to climb about 4.2 eV in r²SCAN+rVV10, more than the barrier from above. On the way from below the atom meets a trap, out of which it has to climb about 2.8 eV in r²SCAN+rVV10, more than the barrier from that side. In r²SCAN+rVV10 the cell's moment is 2 μB at the upper landing and 4 at the top, so the barrier assumes that the spin changes freely on the way.", "r²SCAN+rVV10": 2.17, "HSE06+rVV10": 2.11, "rev-vdW-DF2": 2.04, "RPBE": 1.94}, {"member": "Ru", "note": "A trap lies on the path, out of which the atom has to climb about 5.3 eV in r²SCAN+rVV10, more than the barrier from above. On the way from below the atom meets a trap, out of which it has to climb about 2.3 eV in r²SCAN+rVV10, more than the barrier from that side. The highest hop stays outside the sheet, on one face, so the crossing itself is easier than the barrier. In r²SCAN+rVV10 the opening holds the atom 5.4 eV more tightly than the perfect sheet does, so getting away costs more than passing.", "r²SCAN+rVV10": 2.96, "HSE06+rVV10": 2.89, "rev-vdW-DF2": 2.5, "RPBE": 2.42}, {"member": "Rh", "note": "A trap lies on the path, out of which the atom has to climb about 4.0 eV in r²SCAN+rVV10, more than the barrier from above. On the way from below the atom meets a trap, out of which it has to climb about 2.4 eV in r²SCAN+rVV10, more than the barrier from that side. In r²SCAN+rVV10 the opening holds the atom 4.1 eV more tightly than the perfect sheet does, so getting away costs more than passing.", "r²SCAN+rVV10": 2.49, "HSE06+rVV10": 2.31, "rev-vdW-DF2": 2.1, "RPBE": 2.17}, {"member": "Pd", "note": "On the way from below the atom meets a trap, out of which it has to climb about 0.8 eV in r²SCAN+rVV10, more than the barrier from that side.", "r²SCAN+rVV10": 3.08, "HSE06+rVV10": 2.95, "rev-vdW-DF2": 2.82, "RPBE": 2.96}, {"member": "Ag", "r²SCAN+rVV10": 2.27, "HSE06+rVV10": 2.2, "rev-vdW-DF2": 2.01, "RPBE": 2.12}, {"member": "Cd", "r²SCAN+rVV10": 2.01, "HSE06+rVV10": 2.09, "rev-vdW-DF2": 2.06, "RPBE": 2.27}, {"member": "In", "r²SCAN+rVV10": 2.84, "HSE06+rVV10": 2.75, "rev-vdW-DF2": 2.54, "RPBE": 2.74}, {"member": "Sn", "note": "On the way from below the atom meets a trap, out of which it has to climb about 2.0 eV in r²SCAN+rVV10, more than the barrier from that side. In r²SCAN+rVV10 the cell's moment is 2 μB at the upper landing and 0 at the top, so the barrier assumes that the spin changes freely on the way.", "r²SCAN+rVV10": 2.91, "HSE06+rVV10": 2.63, "rev-vdW-DF2": 2.35, "RPBE": 2.51}, {"member": "Sb", "note": "The finer k-mesh moved r²SCAN+rVV10's binding energy from 2.55 to 2.96 eV, so it probably depends on the cell's size too. The finer k-mesh moved r²SCAN+rVV10's barrier from 3.77 to 4.03 eV, so it probably depends on the cell's size too.", "r²SCAN+rVV10": 4.03, "HSE06+rVV10": 3.98, "rev-vdW-DF2": 3.59, "RPBE": 3.32}, {"member": "Cs", "r²SCAN+rVV10": 5.32, "HSE06+rVV10": 5.18, "rev-vdW-DF2": 4.71, "RPBE": 5.17}, {"member": "Hf", "note": "A trap lies on the path, out of which the atom has to climb about 3.9 eV in r²SCAN+rVV10, more than the barrier from above. On the way from below the atom meets a trap, out of which it has to climb about 2.4 eV in r²SCAN+rVV10, more than the barrier from that side. In r²SCAN+rVV10 the cell's moment is 0 μB at the upper landing and 2 at the top, so the barrier assumes that the spin changes freely on the way. In r²SCAN+rVV10 the opening holds the atom 4.1 eV more tightly than the perfect sheet does, so getting away costs more than passing.", "r²SCAN+rVV10": 2.17, "HSE06+rVV10": 2.25, "rev-vdW-DF2": 2.07, "RPBE": 2.04}, {"member": "Ta", "note": "A trap lies on the path, out of which the atom has to climb about 4.0 eV in r²SCAN+rVV10, more than the barrier from above. On the way from below the atom meets a trap, out of which it has to climb about 2.6 eV in r²SCAN+rVV10, more than the barrier from that side. A negative barrier means that those single points put the top's structure under the landing's, so that they show no barrier at that structure. In r²SCAN+rVV10 the cell's moment is 1 μB at the upper landing and 3 at the top, so the barrier assumes that the spin changes freely on the way. The top is a crossing of two electronic states, and not a smooth saddle. Other functionals would put that crossing elsewhere, so their single points there are probably too low.", "r²SCAN+rVV10": 2.51, "HSE06+rVV10": 2.55, "rev-vdW-DF2": 2.46, "RPBE": 2.29}, {"member": "Re", "note": "A trap lies on the path, out of which the atom has to climb about 6.1 eV in r²SCAN+rVV10, more than the barrier from above. On the way from below the atom meets a trap, out of which it has to climb about 2.5 eV in r²SCAN+rVV10, more than the barrier from that side. The highest hop stays outside the sheet, on one face, so the crossing itself is easier than the barrier. In r²SCAN+rVV10 the opening holds the atom 6.1 eV more tightly than the perfect sheet does, so getting away costs more than passing. The top is a crossing of two electronic states, and not a smooth saddle. Other functionals would put that crossing elsewhere, so their single points there are probably too low.", "r²SCAN+rVV10": 3.51, "HSE06+rVV10": 3.31, "rev-vdW-DF2": 3.08, "RPBE": 2.93}, {"member": "Ir", "note": "A trap lies on the path, out of which the atom has to climb about 6.1 eV in r²SCAN+rVV10, more than the barrier from above. On the way from below the atom meets a trap, out of which it has to climb about 1.7 eV in r²SCAN+rVV10, more than the barrier from that side. The highest hop stays outside the sheet, on one face, so the crossing itself is easier than the barrier.", "r²SCAN+rVV10": 4.26, "HSE06+rVV10": 3.98, "rev-vdW-DF2": 3.63, "RPBE": 3.47}, {"member": "Pt", "note": "A trap lies on the path, out of which the atom has to climb about 4.4 eV in r²SCAN+rVV10, more than the barrier from above. The path crosses the sheet about 3.6 Å from the defect's middle, and so beside the opening.", "r²SCAN+rVV10": 3.85, "HSE06+rVV10": 3.65, "rev-vdW-DF2": 3.41, "RPBE": 3.45}, {"member": "Pb", "note": "In r²SCAN+rVV10 the cell's moment is 2 μB at the upper landing and 0 at the top, so the barrier assumes that the spin changes freely on the way.", "r²SCAN+rVV10": 3.29, "HSE06+rVV10": 3.11, "rev-vdW-DF2": 2.57, "RPBE": 2.69}, {"member": "Bi", "note": "The finer k-mesh moved r²SCAN+rVV10's binding energy from 2.21 to 2.53 eV, so it probably depends on the cell's size too. The finer k-mesh moved r²SCAN+rVV10's barrier from 4.27 to 4.53 eV, so it probably depends on the cell's size too.", "r²SCAN+rVV10": 4.53, "HSE06+rVV10": 4.36, "rev-vdW-DF2": 3.63, "RPBE": 3.74}]}, {"quantity": "the atom's binding energy in the deepest minimum that was found at the opening with the sheet's atoms in their places, from the free atom (positive where it binds), in eV", "methods_and_checks": ["Plane-wave PAW DFT in our DFT code, on a neutral, free-standing sheet. r²SCAN+rVV10 (in TaS₂ and NbS₂, rev-vdW-DF2) relaxed the minima and paths, which the learned potential PET-MAD-S 1.6 proposed, and the other functionals are single points at its structures. The barriers are unchecked, as we found no measured one for a metal's passage through a known opening. Against related measurements, mostly on supported sheets or bulk crystals, r²SCAN+rVV10 missed two of our marks. Taking a top under the free atom's energy plus 0.3 eV as passable, it gave 4 of 5 reported outcomes (3 of them inferred with DFT's help), but not the only one that was blocked, Au at bilayer silica. For K on graphene it gave a binding 46% (0.46 eV) stronger, and a height just over 7% lower, than those on graphite, against marks of 25% and 7%. It met our marks on 6 bond lengths in graphene's holes (1.2% off on average; 4 are EXAFS fits of N-doped carbon powders) and on adatoms' sites and magnetism (5 of 6 right, but not Co's site). The search can miss a lower path or minimum. A second one, with other random starts and twice the effort, moved 5 of 58 random cases' barriers by over 0.1 eV: one down by 0.4 eV (53%), and four up by 8 to 14%. Another learned potential led DFT to a barrier over 0.1 eV lower in 2 of 27 (by 4 to 5%), and to such a deeper minimum in 1 of 28 (by 7% of its binding). Cells about twice as large moved 10 barriers by 0.05 eV on average (1.5% of their mean, but 45% of the smallest), and their binding energies by up to 7%, though the cases that depend most on the k-mesh weren't among them. In 4 cases VASP, on the same structures, differed by up to 0.02 eV in the barrier (at most 8%) and up to 0.13 eV in the binding energy (29% of that one)."], "members": [{"member": "Li", "note": "In r²SCAN+rVV10 a minimum away from the opening lies 0.07 eV deeper.", "r²SCAN+rVV10": 2.27, "HSE06+rVV10": 2.19, "rev-vdW-DF2": 2.17, "RPBE": 1.91}, {"member": "Na", "r²SCAN+rVV10": 1.94, "HSE06+rVV10": 1.81, "rev-vdW-DF2": 1.71, "RPBE": 1.45}, {"member": "Mg", "note": "In r²SCAN+rVV10 a minimum with an atom of the sheet out of its place lies 0.77 eV deeper.", "r²SCAN+rVV10": 1.05, "HSE06+rVV10": 0.92, "rev-vdW-DF2": 0.57, "RPBE": 0.26}, {"member": "Al", "note": "In r²SCAN+rVV10 a minimum with an atom of the sheet out of its place lies 1.11 eV deeper.", "r²SCAN+rVV10": 2.3, "HSE06+rVV10": 2.31, "rev-vdW-DF2": 1.77, "RPBE": 1.26}, {"member": "K", "note": "The finer k-mesh moved r²SCAN+rVV10's barrier from 3.49 to 3.82 eV, so it probably depends on the cell's size too.", "r²SCAN+rVV10": 2.34, "HSE06+rVV10": 2.22, "rev-vdW-DF2": 2.1, "RPBE": 1.76}, {"member": "Ca", "note": "In r²SCAN+rVV10 a minimum with an atom of the sheet out of its place lies 0.27 eV deeper.", "r²SCAN+rVV10": 3.01, "HSE06+rVV10": 2.67, "rev-vdW-DF2": 2.49, "RPBE": 2.04}, {"member": "Sc", "note": "In r²SCAN+rVV10 a minimum with an atom of the sheet out of its place lies 1.18 eV deeper.", "r²SCAN+rVV10": 3.82, "HSE06+rVV10": 3.48, "rev-vdW-DF2": 3.63, "RPBE": 3.02}, {"member": "Ti", "note": "In r²SCAN+rVV10 a minimum with an atom of the sheet out of its place lies 0.55 eV deeper.", "r²SCAN+rVV10": 4.13, "HSE06+rVV10": 3.86, "rev-vdW-DF2": 4.64, "RPBE": 3.95}, {"member": "V", "r²SCAN+rVV10": 4.03, "HSE06+rVV10": 3.53, "rev-vdW-DF2": 4.43, "RPBE": 3.73}, {"member": "Cr", "r²SCAN+rVV10": 2.9, "HSE06+rVV10": 2.3, "rev-vdW-DF2": 3.36, "RPBE": 2.66}, {"member": "Mn", "r²SCAN+rVV10": 2.89, "HSE06+rVV10": 2.02, "rev-vdW-DF2": 3.12, "RPBE": 2.54}, {"member": "Fe", "r²SCAN+rVV10": 4.38, "HSE06+rVV10": 3.33, "rev-vdW-DF2": 4.45, "RPBE": 3.71}, {"member": "Co", "r²SCAN+rVV10": 4.94, "HSE06+rVV10": 3.84, "rev-vdW-DF2": 5.15, "RPBE": 4.3}, {"member": "Ni", "r²SCAN+rVV10": 5.39, "HSE06+rVV10": 4.47, "rev-vdW-DF2": 5.34, "RPBE": 4.63}, {"member": "Cu", "r²SCAN+rVV10": 3.12, "HSE06+rVV10": 2.51, "rev-vdW-DF2": 2.41, "RPBE": 1.75}, {"member": "Zn", "note": "In r²SCAN+rVV10 a minimum with an atom of the sheet out of its place lies 0.43 eV deeper. The finer k-mesh moved r²SCAN+rVV10's binding energy from 0.27 to 0.47 eV, so it probably depends on the cell's size too.", "r²SCAN+rVV10": 0.47, "HSE06+rVV10": 0.21, "rev-vdW-DF2": -0.34, "RPBE": -0.9}, {"member": "Ga", "note": "The finer k-mesh moved r²SCAN+rVV10's binding energy from 1.82 to 2.13 eV, so it probably depends on the cell's size too.", "r²SCAN+rVV10": 2.13, "HSE06+rVV10": 2.02, "rev-vdW-DF2": 1.45, "RPBE": 0.77}, {"member": "Sr", "r²SCAN+rVV10": 3.09, "HSE06+rVV10": 2.83, "rev-vdW-DF2": 2.51, "RPBE": 2.04}, {"member": "Y", "note": "In r²SCAN+rVV10 a minimum with an atom of the sheet out of its place lies 0.94 eV deeper. The finer k-mesh moved r²SCAN+rVV10's binding energy from 3.95 to 4.20 eV, so it probably depends on the cell's size too.", "r²SCAN+rVV10": 4.2, "HSE06+rVV10": 4.15, "rev-vdW-DF2": 3.94, "RPBE": 3.27}, {"member": "Zr", "note": "In r²SCAN+rVV10 a minimum with an atom of the sheet out of its place lies 0.99 eV deeper. The finer k-mesh moved r²SCAN+rVV10's barrier from 1.12 to 1.37 eV, so it probably depends on the cell's size too.", "r²SCAN+rVV10": 4.8, "HSE06+rVV10": 5.08, "rev-vdW-DF2": 5.22, "RPBE": 4.42}, {"member": "Nb", "note": "At the landing from below the guest has pulled one of the sheet's atoms from its place, so the opening has changed.", "r²SCAN+rVV10": 5.31, "HSE06+rVV10": 5.46, "rev-vdW-DF2": 5.73, "RPBE": 4.82}, {"member": "Mo", "r²SCAN+rVV10": 4.63, "HSE06+rVV10": 4.77, "rev-vdW-DF2": 5.14, "RPBE": 4.16}, {"member": "Ru", "r²SCAN+rVV10": 6.9, "HSE06+rVV10": 6.69, "rev-vdW-DF2": 7.09, "RPBE": 5.98}, {"member": "Rh", "r²SCAN+rVV10": 6.5, "HSE06+rVV10": 6.21, "rev-vdW-DF2": 6.49, "RPBE": 5.41}, {"member": "Pd", "r²SCAN+rVV10": 5.11, "HSE06+rVV10": 4.64, "rev-vdW-DF2": 4.57, "RPBE": 3.68}, {"member": "Ag", "r²SCAN+rVV10": 2.08, "HSE06+rVV10": 1.8, "rev-vdW-DF2": 1.63, "RPBE": 0.84}, {"member": "Cd", "note": "In r²SCAN+rVV10 a minimum with an atom of the sheet out of its place lies 0.21 eV deeper.", "r²SCAN+rVV10": 0.3, "HSE06+rVV10": 0.32, "rev-vdW-DF2": 0.23, "RPBE": -0.1}, {"member": "In", "r²SCAN+rVV10": 1.9, "HSE06+rVV10": 1.92, "rev-vdW-DF2": 1.77, "RPBE": 1.21}, {"member": "Sn", "r²SCAN+rVV10": 2.6, "HSE06+rVV10": 2.6, "rev-vdW-DF2": 2.34, "RPBE": 1.62}, {"member": "Sb", "note": "The finer k-mesh moved r²SCAN+rVV10's binding energy from 2.55 to 2.96 eV, so it probably depends on the cell's size too. The finer k-mesh moved r²SCAN+rVV10's barrier from 3.77 to 4.03 eV, so it probably depends on the cell's size too.", "r²SCAN+rVV10": 2.96, "HSE06+rVV10": 3.07, "rev-vdW-DF2": 2.61, "RPBE": 1.64}, {"member": "Cs", "r²SCAN+rVV10": 2.58, "rev-vdW-DF2": 2.28, "RPBE": 1.88}, {"member": "Hf", "note": "In r²SCAN+rVV10 a minimum with an atom of the sheet out of its place lies 1.13 eV deeper.", "r²SCAN+rVV10": 5.26, "HSE06+rVV10": 5.2, "rev-vdW-DF2": 5.1, "RPBE": 4.38}, {"member": "Ta", "note": "The top is a crossing of two electronic states, and not a smooth saddle. Other functionals would put that crossing elsewhere, so their single points there are probably too low.", "r²SCAN+rVV10": 6.35, "HSE06+rVV10": 6.36, "rev-vdW-DF2": 6.19, "RPBE": 5.42}, {"member": "Re", "note": "The top is a crossing of two electronic states, and not a smooth saddle. Other functionals would put that crossing elsewhere, so their single points there are probably too low.", "r²SCAN+rVV10": 6.51, "HSE06+rVV10": 6.4, "rev-vdW-DF2": 6.33, "RPBE": 5.38}, {"member": "Ir", "r²SCAN+rVV10": 7.74, "HSE06+rVV10": 7.66, "rev-vdW-DF2": 7.61, "RPBE": 6.71}, {"member": "Pt", "note": "The path crosses the sheet about 3.6 Å from the defect's middle, and so beside the opening.", "r²SCAN+rVV10": 7.37, "HSE06+rVV10": 7.21, "rev-vdW-DF2": 6.89, "RPBE": 6.02}, {"member": "Pb", "r²SCAN+rVV10": 2.46, "HSE06+rVV10": 2.52, "rev-vdW-DF2": 2.26, "RPBE": 1.52}, {"member": "Bi", "note": "The finer k-mesh moved r²SCAN+rVV10's binding energy from 2.21 to 2.53 eV, so it probably depends on the cell's size too. The finer k-mesh moved r²SCAN+rVV10's barrier from 4.27 to 4.53 eV, so it probably depends on the cell's size too.", "r²SCAN+rVV10": 2.53, "HSE06+rVV10": 2.71, "rev-vdW-DF2": 2.44, "RPBE": 1.53}]}]}